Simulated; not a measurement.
{"property": "core-level binding energies and their shifts (XPS)", "surface": "Mo(110), with half a layer of O in threefold hollows (2×1)", "species": "H2O (water), adsorbed whole. Its O is bonded to 1 Mo of the surface.", "structure_from": "r²SCAN+rVV10 in our DFT code relaxed it, after a search with a learned potential. It's the lowest structure found in which the adsorbate stays whole, and its reactions, which may lead lower, weren't searched for. In that functional it lies at -0.78 eV from the clean slab and the free adsorbate.", "series": ["Core levels after adsorption of the hydrides of C, N, O and F on Mo(110), with half a layer of O in threefold hollows (2×1), changing the element", "Core levels after adsorption of water and the alcohols, ROH, on Mo(110), with half a layer of O in threefold hollows (2×1), changing the group R", "Core levels after adsorption of oxidants on Mo(110), with half a layer of O in threefold hollows (2×1), changing the oxidant", "Core levels after adsorption of H2O on metals with adsorbed O, changing the metal, with its usual cover of O", "Core levels after adsorption of H2O on the metals, nitrides and oxides that meet in selective deposition, changing the surface"], "slab": "The slab was cut from the bulk crystal, with 4 atomic layers. The lowest 2 are held at the bulk's places. Here its cell has 64 Mo, 9 O and 2 H in all, on 1.12 nm², which makes 0.89 of the added species per nm². The pattern of O is borrowed from W(110).", "definition": "A binding energy is the energy that takes one electron out of that atom's core shell, with the other electrons relaxed and the nuclei held, as in the main line of an X-ray photoelectron spectrum (XPS). It counts from the Fermi level. For a shift from a gas, the clean face's work function is added. A shift is this line less the other, so that a positive one is a higher binding energy. Its initial-state part is the change in the depth of the shell's Kohn–Sham level without a hole, and its final-state part is the rest, which is negative where the hole is better screened. Satellites, multiplets and vibrations are left out.", "method": "Plane-wave PAW DFT in VASP 6.6.1, in r²SCAN, RPBE and PBEsol, all on that one structure, with a cutoff of 450 eV, real-space projectors, Gaussian smearing of 0.15 eV, a Γ-centred 3×3 mesh, and the Coulomb kernel cut off across the vacuum. The PAW files are Mo_sv, O and H. Each energy is the difference of two self-consistent total energies, with and without the hole (ΔSCF). The hole is spherical and has no spin, and the rest of the core is frozen. The runs have no spin. The electron goes to the Fermi level. Our own classical correction, for a charge and its mirror image with the calculated dipole, takes out the repulsion of the hole's periodic images. Charges are Bader's, from critic2, and count the hole's own. They're only a rough guide to a shift, since a hole makes its atom's basin swell, and the border between two atoms of one element moves easily. So a species' gain of Bader electrons overstates what the hole draws from the slab, most of all where its atom is bonded to the surface. A bond here is a distance within about 0.4 Å of the sum of two covalent radii.", "scale": "The calculation gives only differences, so each functional is made to match one measured line of each element, which no shift depends on: O 1s at 539.9 eV in H2O gas (as given by Ozaki et al., 2016); Mo 3d5/2 at 227.9 eV from the Fermi level in molybdenum (as given by the X-Ray Data Booklet).", "known_errors": "Our lab check was on faces of metals, clean and with atoms or small molecules. r²SCAN missed 19 measured shifts of the substrate's own top atoms by 0.07 eV on average, or 20% of their mean size (RPBE by 0.06 eV and PBEsol by 0.06 eV), and by 0.1 at most, and had the right sign in 15 of the 15 of 0.2 eV or more. It missed 34 binding energies by 0.20 eV on average, or 0.05% (RPBE by 0.26 eV and PBEsol by 0.27 eV), and by 0.7 at most. In a change of those from one species or surface to another it missed by 0.29 eV, or 23% of the changes' mean size. That met our own marks. On the molecules by which we chose the PAW files, r²SCAN's shifts differed on average from those of all-electron PySCF, whose whole core relaxes, by 0.03 eV for O (2%; 8 molecules; 0.05 eV in the final-state part alone) and 0.17 eV for Mo (3%; 4 molecules; 0.04 eV in the final-state part alone). In tests on Al, Cu or Ru, a line moved by 0.02 eV on average and 0.07 at most with the holes twice as far apart, at the same coverage (6 holes, in PBEsol); by 0.01 eV on average and 0.02 at most with a finer k-mesh (6 holes, in PBEsol); by 0.04 eV on average and 0.14 at most with a cutoff of 600 eV and exact projectors (6 holes, in r²SCAN). At the top of a tall species the holes' distance moved one by 0.11 eV. No thicker slab of a metal was tested. No shift of a surface species from a free molecule was checked against measurements, and such a one also has the error of the face's vacuum level. The lines are for this coverage, and include the field of the species in the other cells. In three PBEsol tests outside metals, a quarter of the coverage moved a line by 0.14 to 0.37 eV, or 14 to 27% of the species' change to the vacuum level. A line also depends on its structure: bonds 0.02 Å shorter moved one molecule's Hf 4f by 0.22 eV.", "substrate": {"about": "Its own lines are of a hole in a supercell of 64 atoms of the bulk crystal, at the slab's calculated lattice. The scales' crystals have lattices of their own, so even a pure metal's line can differ a little from the one that sets its scale.", "binding_energy_eV": {"Mo 3d5/2": {"r²SCAN": 227.9, "RPBE": 227.9, "PBEsol": 227.9}}, "clean_face's_work_function_eV": {"r²SCAN": 5.09, "RPBE": 4.9, "PBEsol": 5.16}, "work_function_with_the_species_in_r²SCAN_eV": 4.47}, "lines": [{"line": "O 1s", "atom": "O1", "which_is": "O in H2O, bonded to 2 H, and to Mo of the surface", "atoms_like_it_with_itself": 1, "bond_lengths_ang": {"H": [0.97, 0.97], "surface Mo": [2.32]}, "height_over_the_clean_face's_outermost_heavy_atom_ang": 1.2, "binding_energy_eV": {"r²SCAN": 533.95, "RPBE": 533.84, "PBEsol": 533.81}, "shifts": [{"from": "free H2O's O bonded to 2 H", "eV": {"r²SCAN": -0.86, "RPBE": -1.16, "PBEsol": -0.94}, "initial-state_part_in_r²SCAN_eV": 2.68, "final-state_part_in_r²SCAN_eV": -3.54}], "in_r²SCAN": {"bader_charge_without_and_with_the_hole_e": [-1.28, null], "species'_gain_of_bader_electrons_with_the_hole": 0.4, "correction_for_the_hole's_images_already_included_eV": -0.02}}, {"line": "Mo 3d5/2", "atom": "Mo2", "which_is": "surface Mo bonded to O and 10 Mo, and to O of the species", "atoms_like_it_with_itself": 1, "bond_lengths_ang": {"O": [2.11], "Mo": "2.60 to 3.23", "species O": [2.32]}, "height_over_the_clean_face's_outermost_heavy_atom_ang": -1.1, "binding_energy_eV": {"r²SCAN": 228.16, "RPBE": 228.11, "PBEsol": 228.12}, "shifts": [{"from": "the substrate's own line", "eV": {"r²SCAN": 0.26, "RPBE": 0.21, "PBEsol": 0.22}, "initial-state_part_in_r²SCAN_eV": 0.42, "final-state_part_in_r²SCAN_eV": -0.16}], "in_r²SCAN": {"bader_charge_without_and_with_the_hole_e": [0.5, 0.07], "correction_for_the_hole's_images_already_included_eV": 0.0}}], "agreement_of_the_functionals": {"shifts_whose_sign_they_agree_on": 2, "shifts_whose_sign_they_disagree_on": 0, "their_mean_span": "0.18 eV, or 32% of the shifts' mean size"}, "clean_face's_top_atoms'_binding_energies_in_r²SCAN_eV": ["O bonded to 3 Mo, 0.0 Å deep: 530.12", "Mo bonded to 2 O and 10 Mo, 1.1 Å deep: 228.29", "Mo bonded to O and 10 Mo, 1.2 Å deep: 228.05", "Mo bonded to 14 Mo, 3.4 Å deep: 228.01"], "structure": {"about": "In Å, with z along the outward normal. The atoms with lines are numbered, and the rest of the species and the slab's nearest atoms follow.", "cell_ang": [[10.891, 0.0, 0.0], [-3.63, 10.268, 0.0], [0.0, 0.0, 20.0]], "atoms": ["O1 0.00 0.00 0.00", "Mo2 0.53 0.07 -2.25", "H 0.85 0.28 0.38", "H -0.26 -0.84 0.40", "O 2.06 1.00 -1.13", "Mo -2.07 0.01 -2.31", "Mo 1.46 -2.45 -2.36", "Mo -0.25 -1.22 -4.54", "Mo -0.35 2.70 -2.37", "Mo 1.57 1.34 -4.49", "Mo 3.40 0.02 -2.29", "O -2.55 -1.61 -1.16", "O 2.87 -1.61 -1.16", "Mo -1.15 1.34 -4.54", "Mo -1.15 -2.57 -2.30", "Mo 2.50 2.58 -2.30", "Mo 2.47 -1.22 -4.49"]}, "run_times": ["the ground state of a slab in VASP, in PBEsol and then RPBE and then r²SCAN (75 atoms): 3,748 s on 16 vCPUs (AMD EPYC).", "a core hole of a slab in VASP, in PBEsol and then RPBE and then r²SCAN, 2 runs (75 atoms): 2,816 to 2,952 s each on 16 vCPUs (AMD EPYC)."]}